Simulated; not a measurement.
{"formula": "LaPd2In", "space_group": "P6_3/mmc", "property": "surface energy and work function", "of": {"face": "(1 0 -1 2)", "termination": "Pd, with LaPd at 0.96 Å beneath it as cut"}, "method": {"name": "r²SCAN on a slab", "program": "dft", "known_error": "In our r²SCAN tests, work functions were 0.2 eV too low on average and up to 0.7 (37 faces of 16 crystals), and five elements' mean surface energies within 21% of measurement; compounds' are untested."}, "notes": ["The surface stress is rough: in our test on one face of a metal, it went from 0.8 to 1.9 N/m with the mesh and the thickness.", "The cut parts a slightly buckled plane of atoms, and a face that ends in the whole plane can have very different values.", "The cut breaks 13.9 La–Pd (3.07 to 3.15 Å), 10.4 La–In (3.57 Å), 10.4 Pd–Pd (3.05 to 3.27 Å) and 6.9 Pd–In (2.78 Å) bonds per nm², for the two new faces together.", "The slab is bare and stoichiometric. A learned potential (PET-OMat) chose its cut and starting positions, from which r²SCAN relaxed it. A reconstruction may have been missed, and no other thickness was tried."], "structure": {"cell": {"a": 4.661, "c": 9.4}, "sites": [["La", "2c", "1/3", "2/3", 0.25], ["Pd", "4f", "1/3", "2/3", 0.5762], ["In", "2a", 0, 0, 0]], "relaxed_in": "r²SCAN", "starting_structure": "a measured one from the Crystallography Open Database", "slab": {"atoms": 32, "thickness_A": 12.2, "surface_cell": {"a": 4.66, "b": 12.39, "gamma": 90.0}}}, "values": {"surface_energy_J_per_m2": 1.04, "work_function_eV": 3.5, "tensile_surface_stress_averaged_over_directions_N_per_m": 0.7, "outer_atoms_move_out_from_slab_middle_A": {"Pd": -0.26}}, "ground_state": {"method": "r²SCAN", "program": "dft", "energy_above_hull_meV_per_atom": 0, "magnetic_order": "none"}, "run_times": {"this_property": ["The learned potential PET-OMat, first guess at the structure, which DFT may not use (8 atoms): 9 s on 4 vCPUs (AMD EPYC).", "The learned potential PET-OMat, screening and relaxations of candidate slabs, 4 runs (at most 112 atoms): from 29 s (1 face) to 2.9 min (13 faces) on 16 vCPUs, summing to 5.0 min.", "r²SCAN relaxation in a fixed cell, 6 runs (cell with vacuum): from 14 s (16 atoms, 64 k-points, 4 steps) to 81 s (48 atoms, 16 k-points, 5 steps) on 16 vCPUs (AMD EPYC), summing to 5.7 min.", "r²SCAN single point, 8 runs: from 18 s (16 atoms, 144 k-points, cell with vacuum) to 1.7 min (48 atoms, 36 k-points, cell with vacuum) on 16 vCPUs (AMD EPYC), summing to 7.3 min.", "r²SCAN single point, 3 runs (8 atoms): from 17 s (1,008 k-points) to 2.1 min (1,320 k-points) on 4 vCPUs (AMD EPYC), summing to 3.6 min.", "Together these used 5.0 vCPU-hours.", "These runs were for 6 cuts of its faces together."]}}